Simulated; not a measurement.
{"molecule": "Ir(EtCp)(CO)", "what": "The cross section and rate for the ionisation of carbonyl(ethylcyclopentadienyl)iridium by electrons, with its polarisability, in the gas", "formula": "C8H9IrO", "ligands": {"EtCp": "ethylcyclopentadienyl", "CO": "carbonyl"}, "about": "Each species is calculated as one molecule in vacuum, in its lowest form found. Molecules are chosen to fill series, and some have never been made.", "series": ["The ions of M(EtCp)(CO), in the gas", "The ions of Ir(CO)X, in the gas", "The ions of Ir(EtCp)L (L neutral), in the gas", "The ions of Ir(EtCp)(CO)ₙ, in the gas"], "method": {"structure": "The lowest form found of the neutral, a triplet, from starts that the learned potential OrbMol-v2 proposed. It was relaxed in ωB97X-D3(BJ), in PySCF.", "cross_section": "The binary-encounter-Bethe (BEB) model of Kim and Rudd (Phys. Rev. A 50, 3954), a formula with no fitted constant, on the binding and kinetic energies of Hartree–Fock orbitals from PySCF 2.15.1. Those are in def2-TZVP. The level with the largest share (88%) of the orbital that ωB97X-D3(BJ)'s ion lacks is moved to ωB97M-V's vertical ionisation energy, as is any that lies above that, and the others keep Hartree–Fock's energies, which are often too deep. The rates depend strongly on those levels, so they're rougher than the peak. It's the total over all the ions that a collision gives, but leaves out excitation followed by autoionisation. Orbitals of like energies are listed together. Atoms beyond Ne have that basis uncontracted, and SBKJC core potentials, after Huo and Kim (Chem. Phys. Lett. 319, 576). Ionisation from those cores is left out.", "on_G₀W₀'s_levels": "The same sum, on ωB97X-D3(BJ)'s orbitals in that basis, with their binding energies from PySCF's G₀W₀ (density-fitted, by analytic continuation), and with no level moved. Each estimates a band of the photoelectron spectrum, without spin–orbit coupling, though beyond about 20 eV a real band often breaks up into satellites. Levels that DFT puts deeper than 40 eV only keep DFT's energies, and are marked so. A level's make-up is Löwdin's, in the free atoms' orbitals. Each spin has levels of its own, which only roughly stand for the ion's multiplets.", "dipole_and_polarisability": "ωB97M-V without its VV10 term, in PySCF, with all electrons in x2c-TZVPPall and diffuse functions. The polarisability is the electronic part alone, from the dipole in small static fields."}, "checks_against_measurements": ["On 1 measured peak cross section of a transition metal's compound, BEB on Hartree–Fock's levels is off by 0.30 Å² (2.0%), but that is too few to judge. BEB on G₀W₀'s levels is off by 9.7%.", "The rates, and the cross sections away from the peak, aren't checked.", "On 23 measured first photoelectron bands of transition metals' compounds (mostly closed shells), G₀W₀ is off by a mean of 0.25 eV (2.6%) and at most 0.7 eV, which passes the limit of 5% that was set beforehand. Their deeper levels aren't checked.", "On 16 measured polarisabilities (of hydrides, halides, three metallocenes and OsO4), ωB97M-V is off by a mean of 0.31 Å³ (3.6%), which passes the limit of 6% that was set beforehand, as do its trends. It had no case like this one, so this counts as unchecked."], "doubts": ["Some of these results are doubtful; see the notes after them."], "vertical_ionisation_energy_eV": {"ωB97M-V": 6.93, "PBE0-D3(BJ)": 6.96, "r²SCAN-D4": 7.05, "B2GP-PLYP-D3(BJ)": 6.91}, "Hartree–Fock_orbitals_[binding_eV,kinetic_eV,electrons]": [[7.5, 30.9, 1, "moved to the ionisation energy"], [7.7, 36.6, 1], [9.0, 41.1, 1], [9.7, 47.1, 1], [10.4, 46.0, 2], [10.8, 49.0, 2], [11.2, 54.9, 1], [11.5, 55.1, 1], [11.9, 47.4, 1], [12.5, 48.6, 1], [13.4, 32.4, 2], [13.7, 33.3, 2], [14.0, 34.5, 2], [14.9, 33.0, 4], [15.5, 34.3, 3], [15.8, 33.3, 1], [16.2, 31.2, 2], [16.6, 50.5, 2], [16.9, 25.5, 1], [17.0, 38.8, 2], [17.2, 51.5, 1], [18.1, 49.7, 1], [18.5, 50.6, 1], [19.1, 32.6, 2], [20.2, 32.4, 2], [20.8, 35.6, 2], [21.6, 63.8, 2], [23.4, 35.9, 2], [26.3, 40.2, 2], [26.8, 40.8, 2], [28.9, 36.6, 2], [32.7, 37.8, 2], [40.2, 77.0, 2], [65.2, 60.3, 3], [67.6, 59.9, 3], [113.8, 45.7, 2], [306.6, 435.9, 16], [561.3, 794.4, 2]], "BEB_cross_section_Å²": {"8 eV": 0.209, "10 eV": 0.852, "12 eV": 1.9, "15 eV": 3.99, "20 eV": 8.58, "30 eV": 15.9, "50 eV": 22.2, "70 eV": 23.7, "100 eV": 23.3, "200 eV": 18.8, "500 eV": 11.2, "1000 eV": 6.82}, "its_peak": {"eV": 78, "Å²": 23.8}, "BEB_rate_coefficient_for_Maxwellian_electrons_m³_per_s": {"kT = 2 eV": {"value": 1.1e-15, "with_the_methods'_highest_and_lowest_ionisation_energies": [1.1e-15, 1.1e-15]}, "kT = 3 eV": {"value": 6.5e-15, "with_the_methods'_highest_and_lowest_ionisation_energies": [6.4e-15, 6.6e-15]}, "kT = 5 eV": {"value": 3.5e-14, "with_the_methods'_highest_and_lowest_ionisation_energies": [3.4e-14, 3.5e-14]}, "kT = 10 eV": {"value": 1.7e-13, "with_the_methods'_highest_and_lowest_ionisation_energies": [1.7e-13, 1.7e-13]}}, "on_G₀W₀'s_levels": {"G₀W₀_levels_[binding_eV,kinetic_eV,electrons,make-up]": [[7.0, 36.1, 1, "44% C 2p, 25% Ir 5d"], [7.2, 43.0, 1, "60% C 2p, 28% Ir 5d"], [7.9, 52.1, 1, "82% Ir 5d"], [8.2, 51.5, 1, "72% Ir 5d, 20% C 2p"], [8.6, 51.6, 1, "79% Ir 5d"], [8.9, 55.0, 2, "82% Ir 5d"], [9.4, 55.0, 1, "78% Ir 5d"], [10.0, 39.3, 2, "64% C 2p, 27% Ir 5d"], [10.5, 41.5, 1, "56% C 2p, 32% Ir 5d"], [10.8, 44.2, 1, "49% C 2p, 40% Ir 5d"], [12.6, 33.5, 4, "64% C 2p, 32% H 1s"], [13.0, 34.8, 2, "74% C 2p"], [13.6, 35.3, 3, "75% C 2p"], [14.0, 35.2, 3, "72% C 2p"], [14.3, 33.4, 2, "69% C 2p, 22% H 1s"], [14.9, 34.6, 2, "64% C 2p"], [14.9, 50.0, 4, "56% O 2p, 35% C 2p"], [15.6, 30.5, 2, "60% C 2p, 22% H 1s"], [15.7, 48.1, 1, "36% C 2p, 31% O 2p"], [15.9, 50.6, 1, "35% O 2p, 33% C 2p"], [17.2, 33.2, 2, "59% C 2p, 20% H 1s"], [18.1, 33.5, 2, "50% C 2p, 24% H 1s"], [18.4, 53.6, 2, "29% C 2s, 22% C 2p"], [18.5, 41.8, 2, "42% C 2p, 26% C 2s"], [20.7, 36.7, 2, "38% C 2s, 31% C 2p"], [22.9, 41.5, 4, "54% C 2s, 29% C 2p"], [25.0, 37.5, 2, "60% C 2s, 20% C 2p"], [27.6, 38.4, 2, "63% C 2s, 25% C 2p"], [33.7, 78.1, 2, "57% O 2s"], [59.1, 60.6, 5, "99% Ir 5p", "DFT's"], [60.4, 60.2, 1, "98% Ir 5p", "DFT's"], [102.5, 46.7, 2, "96% Ir 5s", "DFT's"], [280.6, 435.5, 16, "99% C 1s", "DFT's"], [524.4, 793.7, 2, "100% O 1s", "DFT's"]], "BEB_cross_section_Å²": {"8 eV": 0.238, "10 eV": 1.33, "12 eV": 2.96, "15 eV": 5.88, "20 eV": 11.8, "30 eV": 20.2, "50 eV": 26.9, "70 eV": 28.2, "100 eV": 27.4, "200 eV": 21.8, "500 eV": 12.8, "1000 eV": 7.8}, "its_peak": {"eV": 73, "Å²": 28.2}, "BEB_rate_coefficient_for_Maxwellian_electrons_m³_per_s": {"kT = 2 eV": 1.7e-15, "kT = 3 eV": 9.4e-15, "kT = 5 eV": 4.8e-14, "kT = 10 eV": 2.1e-13}, "agreement": "Its first level, at 7.05 eV, is 1% above ωB97M-V's vertical ionisation energy without its spin–orbit shift. Its peak is 19% above that on Hartree–Fock's levels, and its rate at kT = 3 eV is 45% above theirs."}, "in_ωB97M-V": {"dipole_moment_D": 3.21, "mean_polarisability_Å³": 19.6}, "atoms_in_ωB97X-D3(BJ)_Å": "Ir 0.000 0.000 0.000; C 1.638 0.420 -1.505; C 2.175 0.569 -0.186; C 2.799 1.805 0.403; C 2.147 3.112 -0.044; C 2.063 -0.708 0.465; C 1.480 -1.637 -0.458; C 1.210 -0.938 -1.672; H 1.572 1.203 -2.257; H 2.763 1.722 1.501; H 3.870 1.809 0.130; H 2.227 3.252 -1.134; H 2.634 3.975 0.436; H 1.078 3.123 0.220; H 2.413 -0.936 1.472; H 1.272 -2.689 -0.267; H 0.761 -1.363 -2.568; C -1.651 0.626 -0.602; O -2.636 1.020 -1.049", "notes_on_the_results": {"doubts": ["The singlet of Ir(EtCp)(CO) lies too close to its triplet to be sure of its spin."]}, "run_times": ["ωB97X-D3(BJ) relaxations of a neutral species, with its vibrations, and its single points in four functionals and with spin–orbit coupling, and its ions at that structure, its Hartree–Fock orbitals and its dipole in small fields, in PySCF (19 atoms): 2,260 s on 16 vCPUs (AMD EPYC).", "ωB97X-D3(BJ) single points of a neutral and its cation, with the neutral's Hartree–Fock orbitals and G0W0 levels, in PySCF (19 atoms): 499 s on 16 vCPUs (AMD EPYC)."]}